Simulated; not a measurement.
{"formula": "Hg2BeTe3", "space_group": "Cmc2_1", "property": "piezoelectric response", "method": {"name": "r²SCAN+rVV10, from the Berry phases and stresses of strained cells, the Born charges and the vibrations at Γ, at 0 K, with the response to a field in r²SCAN", "program": "dft", "known_error": "In our tests of r²SCAN on three crystals like wurtzite, d₃₃ was 2 to 20% from the measured one, and a soft crystal's coefficients, or those whose electrons' and atoms' parts largely cancel, can be much further off."}, "notes": ["The coefficients are the independent ones of one domain, in Voigt's notation, with x along a and y in the plane of a and b. e is for a held strain, and d for a free crystal.", "The values leave out spin–orbit coupling.", "The remaining notes are on the crystal's structure and ground state.", "Without spin–orbit coupling, a narrow gap in r²SCAN+rVV10 of a compound of Sb, Te, Hg or Tl can be too wide as well as too narrow.", "With spin–orbit coupling a gap in r²SCAN+rVV10 is usually too narrow, so it needn't be nearer the real one than the gap without."], "caution": "Some of these results are doubtful; see the notes after them.", "structure": {"cell": {"a": 13.102, "b": 7.596, "c": 7.195}, "sites": [["Hg", "8b", 0.1584, 0.1696, 0], ["Be", "4a", 0, 0.3459, 0.494], ["Te", "4a", 0, 0.3686, 0.8377], ["Te", "8b", 0.1506, 0.1866, 0.391]], "relaxed_in": "r²SCAN+rVV10", "starting_structure": "a calculated one from the Open Quantum Materials Database"}, "values": {"largest_longitudinal_e_C_per_m2": 0.14, "largest_longitudinal_d_pC_per_N": 3.7, "largest_shear_d_pC_per_N": 8.5, "size_of_hydrostatic_d_pC_per_N": 0.9, "largest_longitudinal_g_mV_m_per_N": 25.9, "largest_thickness_coupling_k2_percent": 0.2, "largest_shear_thickness_coupling_k2_percent": 0.8, "largest_clamped_film_e31f_C_per_m2": 0.19, "largest_harvesting_figure_GPa": 0.2, "e_C_per_m2": {"e15": -0.13, "e24": -0.14, "e31": -0.05, "e32": -0.1, "e33": 0.02}, "d_pC_per_N": {"d15": -8.4, "d24": -8.5, "d31": -0.2, "d32": -1.4, "d33": 0.7}, "elastic_constants_GPa": {"C11": 76.0, "C12": 38.5, "C13": 27.7, "C22": 78.7, "C23": 28.5, "C33": 92.2, "C44": 16.1, "C55": 15.9, "C66": 18.6}}, "ground_state": {"method": "r²SCAN+rVV10", "program": "dft", "energy_above_hull_meV_per_atom": 13, "magnetic_order": "none"}, "notes_on_the_results": {"notes": ["The longitudinal e is largest in size along (x, y, z) = (0.00, 0.83, 0.56), at −0.14 C/m². Of that, +0.31 comes from the electrons with the atoms held, and −0.45 from the atoms' shifts.", "A plate's most nearly longitudinal thickness vibration has a coupling k² of up to 0.2%, with the plate's normal along (x, y, z) = (0.00, 0.82, 0.58). Along it, the static permittivity with the cell held is 15.9, and the stiffness against stretching is 72 GPa. A shear thickness vibration's k² is up to 0.8%, with the normal along b. Its motion is along (x, y, z) = (0.00, 0.00, 1.00), with an e of 0.14 C/m² in size and a stiffness at zero field of 16.1 GPa. The static permittivity along that normal is 15.9.", "In a film that its substrate holds in the plane, the transverse coefficient e₃₁,f, which is the charge on its faces for a stretch in the plane, is up to 0.19 C/m² in size, with the film's normal along (x, y, z) = (0.00, 0.90, 0.44). With that normal, e₃₁,f is +0.19 C/m² for a stretch along (x, y, z) = (0.00, −0.44, 0.90), against +0.04 for one across that. Of the +0.19, −0.75 comes from the electrons with the atoms held, and +0.94 from the atoms' shifts. The harvesting figure e₃₁,f²/ε is up to 0.2 GPa, with the normal along (x, y, z) = (0.00, 0.90, 0.44), where the film's relative permittivity is 16.0.", "In size, the largest longitudinal d is 3.7 pC/N, along (x, y, z) = (0.00, 0.83, 0.56). The largest voltage coefficient g of a plate with electrodes on its faces, which is d over the free crystal's permittivity, both along its normal, is 25.9 mV m/N, along (x, y, z) = (0.00, 0.83, 0.56). The largest shear coefficient of any cut is 8.5 pC/N in size, with the field along b, and the shear in a plane that contains the field. The hydrostatic coefficient, which is the polarisation that an equal pressure on all sides gives, is 0.9 pC/N in size. For a field along the polar axis, in whichever sense gives the larger result, the least of the three principal strain coefficients is −0.7 pC/N. That is no further from zero than its error of 0.8 pC/N, so its sign isn't settled."]}, "run_times": {"this_property": ["r²SCAN+rVV10 finite-difference Γ-point phonons with their ground state (12 atoms, 72 k-points): 3.3 min on 16 vCPUs (AMD EPYC).", "r²SCAN DFPT permittivity and Born charges with their ground state (12 atoms, 72 k-points, further k-points of its own for the field's response): 99 s on 16 vCPUs (AMD EPYC).", "r²SCAN+rVV10 single point with Berry-phase polarisation, 7 runs (12 atoms, 252 k-points): 72 s to 2.4 min each on 16 vCPUs (AMD EPYC), summing to 13 min.", "Together these used 4.8 vCPU-hours."]}}